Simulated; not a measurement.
{"material": "YInO₃/SrSn₀.₂₅Ti₀.₇₅O₃ on PrScO₃(001)", "family": "junctions of perovskite oxides", "design": {"substrate": "PrScO3", "face": "001", "first": "YInO3", "second": "SrSn0.25Ti0.75O3"}, "junction": "YInO₃/SrSn₀.₂₅Ti₀.₇₅O₃ on PrScO₃(001)", "structure": "perovskite", "substrate": "PrScO₃", "face": "(001)", "method": {"program": "dft", "version": "0.2.0 for most permittivities and relaxations of superlattices", "settings": "PAW at 520 eV. Each layer is relaxed in r²SCAN as a strained bulk crystal. Its band edges are those of a dielectric-dependent hybrid, which is PBE0 with its share of exact exchange set once to the inverse of the layer's electronic permittivity in r²SCAN. r²SCAN adds the shifts from a finer k-mesh and from spin–orbit coupling. The potentials at the atoms of an r²SCAN superlattice line up the two layers, whose middles are held while the interfaces relax, and the barriers are the mean of its two interfaces'."}, "check_against_measurements": {"summary": "The barrier for holes was compared with five measured junctions (Schafranek et al., 2011; Treske et al., 2015; Baniecki et al., 2017; Kim et al., 2019; Hoffmann et al., 2026), which are too few for a verdict. Two of the five are photoemission values that their authors think 0.3 and 0.4 eV too small, and two more junctions were left out since laboratories disagree. Its mean error was 0.58 eV in a value, more than the measured values' mean size of 0.34 eV, and 0.43 eV in a change between two junctions, which beats predicting no change (0.73 eV) only through one of the five. Two barriers calculated as 1.1 eV were measured as 0.16 and 0.30 eV, and one calculated as −0.54 eV as 0.15 eV. HSE06, which hadn't been chosen beforehand, did better on the same five, with 0.37 eV in a value and 0.16 eV in a change. The barrier for electrons did worse than predicting no change, with a mean error of 1.2 eV on six junctions, whose values were derived from valence offsets and gaps, or from tunnelling fits that their authors call underestimates (Kim et al., 2017 and 2019; Cho et al., 2021). Alloys and the gaps are unchecked.", "properties": {"barrier for holes": {"bar": "missed, with too few cases, an error in a change of 0.43 eV, against a bar of 0.35 and 0.73 for predicting no change, and an error in a value of 0.58 eV, against a bar of 0.17", "least_change_taken_as_resolved": "0.75 eV"}}, "failed": {"barrier for electrons": "an error in a change of 0.83 eV, against a bar of 0.13 and 0.27 for predicting no change"}}, "warnings": "An alloy is one small ordered cell, the interfaces are undoped, and the atoms don't vibrate. Whether a layer could be grown, or would relax its strain, separate or take another structure, is untested. Each bulk layer keeps a centre of inversion, so a ferroelectric is calculated unpolarised. The superlattice's free planes can polarise. In five junctions with a titanate, barring their moves in the plane changed the r²SCAN line-up by up to 0.05 eV. Relaxed in the DFT code's r²SCAN, eleven alloys' lattice constants lay from 0.1% below to 0.8% above the interpolated ones, so an alloy's strains can be out by that much. Two B cations in equal amounts are in rock-salt order, whose gap may be far from a random alloy's. The layers share an AO plane at one interface and a BO₂ plane at the other, and the barriers are the mean of the two. Those planes leave no charge even where the cations' valences differ, so any electron gas is left out.", "definitions": "The barrier for electrons is the second layer's conduction edge less the first's, and that for holes is the first's valence edge less the second's. Of the four methods, the last is the result, and the only one that the check against measurements speaks of. The substrate only sets the lattice in the plane. Strain is positive under tension, against a lattice that in an alloy is interpolated linearly between calculated ones.", "barriers_from_the_first_layer_into_the_second_eV": {"r²SCAN": {"electrons": -1.258, "holes": 0.291}, "HSE06": {"electrons": -1.027, "holes": 0.316}, "dielectric-dependent hybrid": {"electrons": -1.141, "holes": 0.085}, "that hybrid with spin–orbit coupling": {"electrons": -1.144, "holes": 0.086}}, "calculated_alignment": "between straddling and staggered, as one barrier is under 0.1 eV", "layers": [{"material": "YInO₃", "is_an_ordered_model_of_an_alloy": false, "strains_along_the_cell_vectors_in_the_plane_percent": [0.56, 0.56], "principal_strains_in_the_plane_percent": [0.56, 0.56], "strain_along_the_growth_percent": -0.13, "mean_bonds_A": {"In–O": 2.17}, "mean_B_O_B_angles_degrees": {"in the plane": 138.8, "across the plane": 131.6}, "electronic_permittivity_r2scan": 4.24, "share_of_exact_exchange": 0.236, "orbitals_of_the_edges_r2scan": {"valence": {"O 2p": 0.946, "In 4d": 0.052}, "conduction": {"O 2s": 0.265, "O 2p": 0.136, "In 5s": 0.339, "Y 4s": 0.01, "Y 5s": 0.247}}, "gap_eV": {"r²SCAN": 3.336, "HSE06": 4.176, "dielectric-dependent hybrid": 4.77, "that hybrid with spin–orbit coupling": 4.77}, "structure_before_relaxing_A": {"symbols": ["O", "O", "O", "O", "O", "O", "O", "O", "O", "O", "O", "O", "In", "In", "In", "In", "Y", "Y", "Y", "Y"], "cell": [[5.708, 0.0, 0.0], [0.0, 5.708, 0.0], [0.0, 0.0, 7.999969]], "positions": [[1.2843, 1.5697, -0.200001], [4.1383, 1.2843, 0.200001], [1.5697, 4.4237, -0.200001], [4.4237, 4.1383, 0.200001], [0.285397, 0.0, 1.999992], [2.568603, 2.854, 1.999992], [1.2843, 1.5697, 4.199986], [4.1383, 1.2843, 3.799983], [1.5697, 4.4237, 4.199986], [4.4237, 4.1383, 3.799983], [-0.285397, 0.0, 5.999977], [3.139397, 2.854, 5.999977], [0.0, 0.0, 0.0], [2.854, 2.854, 0.0], [0.0, 0.0, 3.999985], [2.854, 2.854, 3.999985], [2.854, 0.0, 1.999992], [0.0, 2.854, 1.999992], [2.854, 0.0, 5.999977], [0.0, 2.854, 5.999977]]}, "structure_after_relaxing_A": {"symbols": ["O", "O", "O", "O", "O", "O", "O", "O", "O", "O", "O", "O", "In", "In", "In", "In", "Y", "Y", "Y", "Y"], "cell": [[5.708, 0.0, 0.0], [0.0, 5.708, 0.0], [0.0, 0.0, 8.016528]], "positions": [[1.075544, 1.777609, 7.44306], [3.929544, 1.076391, 0.573468], [1.778456, 4.631609, 7.44306], [4.632456, 3.930391, 0.573468], [0.807572, 0.398198, 2.004132], [2.046428, 3.252198, 2.004132], [1.075544, 1.777609, 4.581732], [3.929544, 1.076391, 3.434796], [1.778456, 4.631609, 4.581732], [4.632456, 3.930391, 3.434796], [4.900428, -0.398198, 6.012396], [3.661572, 2.455802, 6.012396], [0.0, 0.0, -0.0], [2.854, 2.854, -0.0], [0.0, 0.0, 4.008264], [2.854, 2.854, 4.008264], [2.942895, -0.328845, 2.004132], [-0.088895, 2.525155, 2.004132], [2.765105, 0.328845, 6.012396], [0.088895, 3.182845, 6.012396]]}}, {"material": "SrSn₀.₂₅Ti₀.₇₅O₃", "is_an_ordered_model_of_an_alloy": true, "strains_along_the_cell_vectors_in_the_plane_percent": [2.42, 2.42], "principal_strains_in_the_plane_percent": [2.42, 2.42], "strain_along_the_growth_percent": -1.53, "mean_bonds_A": {"Sn–O": 2.053, "Ti–O": 1.985}, "mean_B_O_B_angles_degrees": {"in the plane": 170.4, "across the plane": 165.5}, "electronic_permittivity_r2scan": 5.09, "share_of_exact_exchange": 0.196, "orbitals_of_the_edges_r2scan": {"valence": {"O 2p": 0.997}, "conduction": {"O 2p": 0.009, "Ti 3d": 0.99}}, "gap_eV": {"r²SCAN": 2.369, "HSE06": 3.465, "dielectric-dependent hybrid": 3.713, "that hybrid with spin–orbit coupling": 3.712}, "structure_before_relaxing_A": {"symbols": ["O", "O", "O", "O", "O", "O", "O", "O", "O", "O", "O", "O", "Sn", "Ti", "Ti", "Ti", "Sr", "Sr", "Sr", "Sr"], "cell": [[5.708, 0.0, 0.0], [0.0, 5.708, 0.0], [0.0, 0.0, 7.769615]], "positions": [[1.2843, 1.5697, -0.194226], [4.1383, 1.2843, 0.194226], [1.5697, 4.4237, -0.194226], [4.4237, 4.1383, 0.194226], [0.285421, 0.0, 1.942404], [2.568579, 2.854, 1.942404], [1.2843, 1.5697, 4.079033], [4.1383, 1.2843, 3.690581], [1.5697, 4.4237, 4.079033], [4.4237, 4.1383, 3.690581], [-0.285421, 0.0, 5.827211], [3.139421, 2.854, 5.827211], [0.0, 0.0, 0.0], [2.854, 2.854, 0.0], [0.0, 0.0, 3.884807], [2.854, 2.854, 3.884807], [2.854, 0.0, 1.942404], [0.0, 2.854, 1.942404], [2.854, 0.0, 5.827211], [0.0, 2.854, 5.827211]]}, "structure_after_relaxing_A": {"symbols": ["O", "O", "O", "O", "O", "O", "O", "O", "O", "O", "O", "O", "Sn", "Ti", "Ti", "Ti", "Sr", "Sr", "Sr", "Sr"], "cell": [[5.708, 0.0, 0.0], [0.0, 5.708, 0.0], [0.00206, -0.000348, 7.761119]], "positions": [[1.460102, 1.461975, 7.577965], [4.245168, 1.457591, 0.180213], [1.464892, 4.250061, 7.580906], [4.249959, 4.245677, 0.183154], [0.261694, 0.002677, 1.996298], [2.621733, 2.852146, 1.953787], [1.428684, 1.428354, 4.040422], [4.281358, 1.428384, 3.723401], [1.428702, 4.279268, 4.037718], [4.281376, 4.279298, 3.720697], [5.448366, -0.003025, 5.764821], [3.088327, 2.855505, 5.807331], [0.0, 0.0, 0.0], [2.854, 2.854, 0.0], [0.00103, -0.000174, 3.880559], [2.85503, 2.853826, 3.880559], [2.858777, -0.000572, 1.978867], [-0.001585, 2.852899, 1.978736], [2.851283, 0.000223, 5.782252], [0.003645, 2.854752, 5.782383]]}}], "superlattice": {"thicknesses_A": {"SrSn₀.₂₅Ti₀.₇₅O₃": 21.3, "YInO₃": 26.1}, "atoms_held": [1, 3, 6, 8, 11, 14, 17, 20, 23, 26, 29, 31, 34, 36, 39, 42, 45, 48, 51, 53, 56, 59, 63, 66, 70, 73, 76, 79, 82, 85, 89, 92, 95, 98, 102, 105, 108, 111, 115, 118], "structure_before_relaxing_A": {"symbols": ["O", "O", "O", "O", "O", "O", "O", "O", "O", "O", "O", "O", "O", "O", "O", "O", "O", "O", "O", "O", "O", "O", "O", "O", "O", "O", "O", "O", "O", "O", "O", "O", "O", "Sn", "Sn", "Sn", "Ti", "Ti", "Ti", "Ti", "Ti", "Ti", "Ti", "Ti", "Sr", "Sr", "Sr", "Sr", "Sr", "Sr", "Sr", "Sr", "Sr", "Sr", "Sr", "O", "O", "O", "O", "O", "O", "O", "O", "O", "O", "O", "O", "O", "O", "O", "O", "O", "O", "O", "O", "O", "O", "O", "O", "O", "O", "O", "O", "O", "O", "O", "O", "O", "O", "O", "O", "O", "O", "O", "In", "In", "In", "In", "In", "In", "In", "In", "In", "In", "In", "In", "In", "Y", "Y", "Y", "Y", "Y", "Y", "Y", "Y", "Y", "Y", "Y", "Y", "Y"], "cell": [[5.708, 0.0, 0.0], [0.0, 5.708, 0.0], [0.005665, -0.000957, 47.396793]], "positions": [[1.463707, 1.461366, 47.213639], [1.460102, 1.461975, 7.577965], [1.462162, 1.461627, 15.339084], [4.247228, 1.457243, 7.941332], [4.249288, 1.456895, 15.702451], [1.468497, 4.249452, 47.21658], [1.464892, 4.250061, 7.580906], [1.466952, 4.249713, 15.342025], [4.252019, 4.245329, 7.944273], [4.254079, 4.244981, 15.705392], [0.261694, 0.002677, 1.996298], [0.263754, 0.002329, 9.757417], [0.265814, 0.001981, 17.518536], [2.621733, 2.852146, 1.953787], [2.623793, 2.851798, 9.714906], [2.625853, 2.85145, 17.476025], [1.428684, 1.428354, 4.040422], [1.430744, 1.428006, 11.801541], [1.432804, 1.427658, 19.56266], [4.281358, 1.428384, 3.723401], [4.283418, 1.428036, 11.48452], [4.285478, 1.427688, 19.245639], [1.428702, 4.279268, 4.037718], [1.430762, 4.27892, 11.798837], [1.432822, 4.278572, 19.559956], [4.281376, 4.279298, 3.720697], [4.283436, 4.27895, 11.481816], [4.285496, 4.278602, 19.242935], [5.448366, 5.704975, 5.764821], [5.450426, 5.704627, 13.52594], [3.088327, 2.855505, 5.807331], [3.090387, 2.855157, 13.56845], [3.092447, 2.854809, 21.329569], [-0.0, 0.0, 0.0], [0.00206, 5.707652, 7.761119], [0.00412, 5.707304, 15.522238], [2.85606, 2.853652, 7.761119], [2.85812, 2.853304, 15.522238], [0.00103, 5.707826, 3.880559], [0.00309, 5.707478, 11.641678], [0.00515, 5.70713, 19.402797], [2.85503, 2.853826, 3.880559], [2.85709, 2.853478, 11.641678], [2.85915, 2.85313, 19.402797], [2.858777, 5.707428, 1.978867], [2.860837, 5.70708, 9.739986], [2.862897, 5.706732, 17.501105], [5.706415, 2.852899, 1.978736], [5.708475, 2.852551, 9.739855], [0.002535, 2.852203, 17.500974], [2.851283, 0.000223, 5.782252], [2.853343, -0.000125, 13.543371], [0.003645, 2.854752, 5.782383], [0.005705, 2.854404, 13.543502], [0.007765, 2.854056, 21.304621], [1.081209, 1.776652, 22.773741], [1.081209, 1.776652, 30.790269], [1.081209, 1.776652, 38.806797], [3.935209, 1.075434, 23.920677], [3.935209, 1.075434, 31.937205], [3.935209, 1.075434, 39.953733], [3.929544, 1.076391, 0.573468], [1.784121, 4.630652, 22.773741], [1.784121, 4.630652, 30.790269], [1.784121, 4.630652, 38.806797], [4.638121, 3.929434, 23.920677], [4.638121, 3.929434, 31.937205], [4.638121, 3.929434, 39.953733], [4.632456, 3.930391, 0.573468], [0.813237, 0.397241, 25.351341], [0.813237, 0.397241, 33.367869], [0.813237, 0.397241, 41.384397], [2.052093, 3.251241, 25.351341], [2.052093, 3.251241, 33.367869], [2.052093, 3.251241, 41.384397], [1.081209, 1.776652, 27.928941], [1.081209, 1.776652, 35.945469], [1.081209, 1.776652, 43.961997], [3.935209, 1.075434, 26.782005], [3.935209, 1.075434, 34.798533], [3.935209, 1.075434, 42.815061], [1.784121, 4.630652, 27.928941], [1.784121, 4.630652, 35.945469], [1.784121, 4.630652, 43.961997], [4.638121, 3.929434, 26.782005], [4.638121, 3.929434, 34.798533], [4.638121, 3.929434, 42.815061], [4.906093, 5.308845, 21.343077], [4.906093, 5.308845, 29.359605], [4.906093, 5.308845, 37.376133], [4.906093, 5.308845, 45.392661], [3.667237, 2.454845, 29.359605], [3.667237, 2.454845, 37.376133], [3.667237, 2.454845, 45.392661], [0.005665, 5.707043, 23.347209], [0.005665, 5.707043, 31.363737], [0.005665, 5.707043, 39.380265], [2.859665, 2.853043, 23.347209], [2.859665, 2.853043, 31.363737], [2.859665, 2.853043, 39.380265], [2.854, 2.854, 0.0], [0.005665, 5.707043, 27.355473], [0.005665, 5.707043, 35.372001], [0.005665, 5.707043, 43.388529], [2.859665, 2.853043, 27.355473], [2.859665, 2.853043, 35.372001], [2.859665, 2.853043, 43.388529], [2.94856, 5.378198, 25.351341], [2.94856, 5.378198, 33.367869], [2.94856, 5.378198, 41.384397], [5.62477, 2.524198, 25.351341], [5.62477, 2.524198, 33.367869], [5.62477, 2.524198, 41.384397], [2.77077, 0.327888, 21.343077], [2.77077, 0.327888, 29.359605], [2.77077, 0.327888, 37.376133], [2.77077, 0.327888, 45.392661], [0.09456, 3.181888, 29.359605], [0.09456, 3.181888, 37.376133], [0.09456, 3.181888, 45.392661]]}, "structure_after_relaxing_A": {"symbols": ["O", "O", "O", "O", "O", "O", "O", "O", "O", "O", "O", "O", "O", "O", "O", "O", "O", "O", "O", "O", "O", "O", "O", "O", "O", "O", "O", "O", "O", "O", "O", "O", "O", "Sn", "Sn", "Sn", "Ti", "Ti", "Ti", "Ti", "Ti", "Ti", "Ti", "Ti", "Sr", "Sr", "Sr", "Sr", "Sr", "Sr", "Sr", "Sr", "Sr", "Sr", "Sr", "O", "O", "O", "O", "O", "O", "O", "O", "O", "O", "O", "O", "O", "O", "O", "O", "O", "O", "O", "O", "O", "O", "O", "O", "O", "O", "O", "O", "O", "O", "O", "O", "O", "O", "O", "O", "O", "O", "O", "In", "In", "In", "In", "In", "In", "In", "In", "In", "In", "In", "In", "In", "Y", "Y", "Y", "Y", "Y", "Y", "Y", "Y", "Y", "Y", "Y", "Y", "Y"], "cell": [[5.708, 0.0, 0.0], [0.0, 5.708, 0.0], [0.005665, -0.000957, 47.396793]], "positions": [[1.090334, 1.626807, 46.866422], [1.460102, 1.461975, 7.577965], [1.510597, 1.410824, 15.350024], [4.247228, 1.457243, 7.941332], [4.298698, 1.50778, 15.709731], [1.647626, 4.560142, 46.839973], [1.464892, 4.250061, 7.580906], [1.414034, 4.196657, 15.317148], [4.252019, 4.245329, 7.944273], [4.199335, 4.293463, 15.691225], [0.314409, 0.088442, 1.963685], [0.263754, 0.002329, 9.757417], [0.322616, -0.066652, 17.529107], [2.535855, 2.956951, 2.03363], [2.623793, 2.851798, 9.714906], [2.580132, 2.877458, 17.479131], [1.450853, 1.452087, 4.088725], [1.430744, 1.428006, 11.801541], [1.277337, 1.473112, 19.66656], [4.217676, 1.419229, 3.72544], [4.283418, 1.428036, 11.48452], [4.192171, 1.279313, 19.095661], [1.393853, 4.321512, 4.096584], [1.430762, 4.27892, 11.798837], [1.752107, 4.463113, 19.75484], [4.350099, 4.273685, 3.730444], [4.283436, 4.27895, 11.481816], [4.452247, 4.126399, 19.135949], [5.42517, 5.767389, 5.76753], [5.450426, 5.704627, 13.52594], [3.100478, 2.89482, 5.82656], [3.090387, 2.855157, 13.56845], [3.358114, 2.605354, 21.192721], [-0.086641, -0.022415, -0.071286], [0.00206, 5.707652, 7.761119], [0.002138, 5.707594, 15.534923], [2.85606, 2.853652, 7.761119], [2.856223, 2.868387, 15.52558], [0.006227, 5.528937, 3.883918], [0.00309, 5.707478, 11.641678], [-0.095105, 5.899608, 19.434456], [2.849485, 2.67046, 3.897249], [2.85709, 2.853478, 11.641678], [2.971034, 3.0818, 19.406134], [2.823728, 5.540409, 2.090406], [2.860837, 5.70708, 9.739986], [2.822794, 5.750661, 17.432203], [5.741966, 2.684596, 2.079554], [5.708475, 2.852551, 9.739855], [0.03735, 2.872312, 17.414624], [2.859774, -0.073244, 5.827412], [2.853343, -0.000125, 13.543371], [-0.009144, 2.784887, 5.824491], [0.005705, 2.854404, 13.543502], [0.078032, 3.118913, 21.307698], [1.324252, 1.630092, 22.708031], [1.081209, 1.776652, 30.790269], [1.074696, 1.781211, 38.805527], [4.118542, 1.181098, 23.898271], [3.935209, 1.075434, 31.937205], [3.937248, 1.079583, 39.930677], [3.852203, 0.925076, 0.192614], [1.995763, 4.729726, 22.841199], [1.784121, 4.630652, 30.790269], [1.774494, 4.624362, 38.791787], [4.729803, 3.950748, 23.829682], [4.638121, 3.929434, 31.937205], [4.619122, 3.946877, 39.958625], [4.771419, 3.848376, 0.199324], [0.874323, 0.425001, 25.368582], [0.813237, 0.397241, 33.367869], [0.847394, 0.409541, 41.365363], [2.061139, 3.288297, 25.328235], [2.052093, 3.251241, 33.367869], [2.040028, 3.259273, 41.373869], [1.067615, 1.798818, 27.914993], [1.081209, 1.776652, 35.945469], [1.119133, 1.747307, 44.012791], [3.949252, 1.118494, 26.729912], [3.935209, 1.075434, 34.798533], [3.99763, 1.109099, 42.755214], [1.731742, 4.608654, 27.982418], [1.784121, 4.630652, 35.945469], [1.814751, 4.630357, 43.967989], [4.587365, 3.998794, 26.696702], [4.638121, 3.929434, 34.798533], [4.650124, 3.941605, 42.804879], [5.091727, 5.628018, 21.252256], [4.892281, 5.316089, 29.351057], [4.906093, 5.308845, 37.376133], [4.967829, 5.354286, 45.353068], [3.665687, 2.464411, 29.342798], [3.667237, 2.454845, 37.376133], [3.628355, 2.478217, 45.327018], [0.136894, 5.705163, 23.351894], [0.005665, 5.707043, 31.363737], [0.012284, 5.708022, 39.373443], [2.890941, 2.872895, 23.349225], [2.859665, 2.853043, 31.363737], [2.850947, 2.854908, 39.373925], [2.917817, 2.863131, -0.056121], [0.006165, 5.722123, 27.342289], [0.005665, 5.707043, 35.372001], [0.051344, 5.702949, 43.352776], [2.850882, 2.882006, 27.335472], [2.859665, 2.853043, 35.372001], [2.850268, 2.848371, 43.352456], [3.010084, 5.419018, 25.241171], [2.94856, 5.378198, 33.367869], [2.982534, 5.378833, 41.378228], [5.618719, 2.535723, 25.35652], [5.62477, 2.524198, 33.367869], [5.603536, 2.521397, 41.365941], [2.757565, 0.389377, 21.260245], [2.763138, 0.333475, 29.353788], [2.77077, 0.327888, 37.376133], [2.760668, 0.340185, 45.431884], [0.1089, 3.195971, 29.366985], [0.09456, 3.181888, 37.376133], [0.073744, 3.160873, 45.417944]]}}, "run_times": ["r²SCAN relaxation of a strained layer in the DFT code, 4 runs (20 atoms): 38 to 73 s each on 16 vCPUs (AMD EPYC, Intel Xeon).", "r²SCAN bands and permittivity of a strained layer in the DFT code, 2 runs (20 atoms): 133 to 156 s each on 16 vCPUs (Intel Xeon).", "r²SCAN, HSE06, dielectric-dependent hybrid and spin–orbit levels of a strained layer in the DFT code, 2 runs (20 atoms): 102 to 235 s each on 16 vCPUs (AMD EPYC, Intel Xeon).", "r²SCAN relaxation of the superlattice (120 atoms): 304 s on 16 vCPUs (Intel Xeon)."]}